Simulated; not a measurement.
{"formula": "BaMnO2I", "space_group": "Cmcm", "property": "relaxed structure and formation energy", "method": {"name": "r²SCAN+U+rVV10 (U = 1.7 eV on Mn)", "program": "dft", "known_error": "On oxides and halides with a U in our tests, it missed measured formation enthalpies by 0.03 eV per atom and volumes by 2% on average. Its competing phases and elements may have used any of our builds. Put on one zero, their energies agreed within 0.13 meV per atom in nine of ten, but about one magnetic run in fifty ended in another state."}, "notes": ["A learned potential took the relaxation's first steps, and DFT finished it. No distortion of lower symmetry was looked for, except any that an order of spins or orbitals brings, so the crystal may be unstable against one.", "The values with spin–orbit coupling rest on a further run, with no atom moved and the spins started along c. All the others leave it out.", "The hull is built from a list of measured and predicted phases of these elements, in the same method. Most of those were relaxed by a learned potential and then loosely by DFT, which in a few left the potential's cell as it was.", "The energies of the metals with a U, and of O₂, F₂ and Cl₂, each have a shift that is fitted to measured formation enthalpies.", "The formation energy is relative to bcc Ba, Mn's fitted energy, O₂'s fitted energy and solid I₂.", "Our list of phases has no other structure of this formula, so none was compared.", "In our tests on oxides, the gap in r²SCAN with a U missed measured ones by 0.5 eV on average, and was about as often too wide as too narrow.", "With spin–orbit coupling a gap in r²SCAN+U+rVV10 is usually too narrow, so it needn't be nearer the real one than the gap without.", "r²SCAN+U+rVV10 can choose the wrong magnetic order, or give one to a crystal that really has none."], "caution": "Some of these results are doubtful; see the notes after them.", "values": {"formation_energy_eV_per_atom": -2.316, "energy_above_hull_meV_per_atom": 1, "band_gap_eV": 2.88, "gap_is_direct": false, "least_direct_gap_eV": 2.95, "density_g_per_cm3": 4.93, "volume_Å3_per_atom": 23.64, "magnetic_order": "antiferromagnetic", "kind_of_order_is_decided_in_this_method": true, "net_moment_μB_per_formula_unit": 0.0, "formation_energy_with_spin_orbit_eV_per_atom": -2.31, "band_gap_with_spin_orbit_eV": 2.59, "dimensions_of_bonding": 3, "is_polar": false, "nearest_neighbours_Å": {"Mn–O": 1.9, "Ba–O": 2.7, "Mn–I": 3.35}, "neighbours": {"Ba": "4 O at 2.70 Å, 2 Mn at 3.43 Å and 4 I (2 at 3.53 and 2 at 3.55 Å) [BaO₄I₄ square antiprism]", "Mn": "4 O at 1.90 Å, 2 Mn at 2.78 Å and 1 I at 3.35 Å", "O": "2 Mn at 1.90 Å (94° apart) and 2 Ba at 2.70 Å", "I": "1 Mn at 3.35 Å and 4 Ba (2 at 3.53 and 2 at 3.55 Å)"}, "lowest_mixture_of_other_formulas": [{"formula": "Ba4OI6", "space_group": "P6_3mc", "share_of_atoms": 0.367, "formation_energy_eV_per_atom": -2.313, "structure_is_from": "the Materials Project"}, {"formula": "Mn3O4", "space_group": "I4_1/amd", "share_of_atoms": 0.311, "formation_energy_eV_per_atom": -2.057}, {"formula": "Ba5Mn5O14", "space_group": "Ama2", "share_of_atoms": 0.267, "formation_energy_eV_per_atom": -2.574, "structure_is_from": "the Materials Project"}, {"formula": "BaMnO3", "space_group": "R-3m", "share_of_atoms": 0.056, "formation_energy_eV_per_atom": -2.566, "structure_is_from": "the Materials Project"}], "energy_above_that_mixture_meV_per_atom": 1}, "structure": {"cell": {"a": 6.122, "b": 13.893, "c": 5.559}, "sites": [["Ba", "4c", 0, 0.107, 0.25], ["Mn", "4c", 0, 0.4949, 0.25], ["O", "8e", 0.2895, 0, 0], ["I", "4c", 0, 0.7361, 0.25]], "relaxed_in": "r²SCAN+U+rVV10 (U = 1.7 eV on Mn)", "before_relaxation": {"source": "a calculated one from the Alexandria database", "space_group": "Cmcm", "cell": {"a": 6.178, "b": 14.438, "c": 5.661}, "sites": [["Ba", "4c", 0, 0.1075, 0.25], ["Mn", "4c", 0, 0.4944, 0.25], ["O", "8e", 0.288, 0, 0], ["I", "4c", 0, 0.7359, 0.25]]}}, "notes_on_the_results": {"notes": ["Through its 4 O and 4 I, Ba shares faces with 2 Mn, edges with 6 Ba, and corners with 4 Ba and 6 Mn. Through its 4 O and 1 I, Mn shares faces with 2 Ba, edges with 2 Mn, and corners with 6 Ba.", "The BaMnO₃ in the mixture lies 9 meV per atom below a measured form, which is in space group P6_3/mmc (COD 4002228).", "The relaxed crystal is itself among the listed phases, one from Alexandria.", "Occupations of the d shells' natural orbitals, out of 1 for each spin, with U = 1.7 eV on Mn: Mn, majority 1.00, 0.99 × 2, 0.96, 0.48 and minority 0.28, 0.10 × 3, 0.08.", "The electrons with a U may settle in several states, and this is the lowest that a search found in this cell.", "The band gap is indirect, from Γ to a point near k = (0.37, 0, 0.5). The least direct gap lies at the zone-boundary point k = (0.5, 0.5, 0.5). Here k is in the reciprocal axes of the conventional cell."]}, "run_times": {"relaxation_and_ground_state": ["The learned potential PET-OMat, first guess at the structure, which DFT may not use (10 atoms): 17 s on 4 vCPUs (AMD EPYC).", "r²SCAN+U+rVV10 single point, 10 runs (spin-polarised): from 18 s (10 atoms, 24 k-points, light settings) to 30 s (20 atoms, 24 k-points, light settings) on 4 vCPUs (Intel Xeon), summing to 3.9 min.", "r²SCAN+U+rVV10 single point, 7 runs (spin-polarised): from 9 s (20 atoms, 24 k-points, light settings) to 31 s (10 atoms, 160 k-points) on 16 vCPUs (Intel Xeon), summing to 1.8 min.", "r²SCAN+U+rVV10 search for the lowest filling of the orbitals, 2 runs (10 atoms, spin-polarised, light settings): 31 s (3×3×3 k-mesh) and 44 s (15 k-points) on 4 vCPUs (Intel Xeon).", "r²SCAN+U+rVV10 relaxation, 2 runs (10 atoms, 48 k-points, spin-polarised): 18 s (5 steps) and 21 s (6 steps) on 16 vCPUs (Intel Xeon).", "r²SCAN+U+rVV10 single point with band energies, 4 runs (10 atoms, 160 k-points, spin-polarised): from 18 s (bands at 19 k-points) to 28 s (bands at 73 k-points) on 16 vCPUs (Intel Xeon), summing to 89 s.", "r²SCAN+U+rVV10 single point with band energies (10 atoms, 36 k-points, bands at 12 k-points, spin-polarised): 33 s on 4 vCPUs (Intel Xeon).", "r²SCAN+U+rVV10+SOC single point with band energies, 2 runs (10 atoms, 36 k-points): 20 s (bands at 12 k-points) and 29 s (with a search for the band edges over many further k-points) on 16 vCPUs (Intel Xeon).", "Together these used 1.7 vCPU-hours."]}}